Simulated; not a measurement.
{"formula": "RbF", "space_group": "Fm-3m", "property": "the electronic permittivity and Born charges in a chosen functional, on the same structure", "method": {"name": "the electrons' response, starting from the crystal as relaxed in r²SCAN", "program": "our DFT code", "settings": {"functional": "r2scan"}, "run_in": "r²SCAN", "as_run": ["Our DFT code calculated the response to a field by perturbation theory in r²SCAN, on the structure from r²SCAN."], "by_quantity": ["birefringence: r²SCAN, on the structure from r²SCAN, of the electrons alone, at long wavelengths; in size", "electronic permittivity: r²SCAN, on the structure from r²SCAN", "refractive index: r²SCAN, on the structure from r²SCAN, of the electrons alone, at long wavelengths"], "in_general": "Perturbation theory in the chosen functional, with no U, gives the electrons' response to a uniform field, with local fields and exchange and correlation. The structure and magnetic order stay the ground state's, so a difference between functionals is the electrons' alone. Against about 20 crystals' measurements, the mean permittivity in PBEsol was typically 10% high, in r²SCAN 4% high and in HSE06 2% off, more at narrow gaps. Our DFT code, or in a repeat VASP, gives the permittivity and the Born charges, and our own scripts impose the crystal's symmetry and the charges' sum rule, and take square roots for the indices."}, "notes": ["Our DFT code calculated the response to a field by perturbation theory in r²SCAN, on the structure from r²SCAN."], "values": {"electronic_permittivity_in_r²SCAN": 2.04, "refractive_index_in_r²SCAN": 1.428, "birefringence_in_r²SCAN": 0}, "structure": {"cell": {"a": 5.636}, "sites": [["Rb", "4a", 0, 0, 0], ["F", "4b", 0.5, 0.5, 0.5]], "relaxed_in": "r²SCAN", "starting_structure": "a measured one from the Crystallography Open Database"}, "notes_on_the_results": {"notes": ["Electronic permittivity ε∞, with the ions held: 2.04. Well below the gap and above the vibrations, the mean gives a refractive index of 1.428.", "Born charges in e, as means over directions: Rb +1.19, F −1.19."]}, "run_times": {"this_calculation": ["Our DFT code, r²SCAN single point (2 atoms, 6×6×6 k-mesh): 1 s on 4 vCPUs (Intel Xeon).", "Our DFT code, r²SCAN DFPT permittivity and Born charges with their ground state (2 atoms, 6×6×6 k-mesh): 4 s on 4 vCPUs (Intel Xeon 6975P-C).", "Together these used 20 vCPU-seconds."]}}